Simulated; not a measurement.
{"formula": "Ba3InSn2O9", "space_group": "P-3m1", "property": "orbital make-up of the electronic states", "method": {"name": "r²SCAN, with Löwdin's projections of the states", "program": "our DFT code", "known_error": "In our tests on 61 crystals, our DFT code and VASP agreed within 0.05 eV on a centre and 1 point on a share nine times in ten, but another choice of orbitals often changes a share by 10 to 60% of itself, and typically moves a centre by 0.1 eV, or by 0.3 for an early metal's d and 0.7 for a metal's p."}, "notes": ["Our DFT code projects the states on free atoms' orbitals, made orthogonal by Löwdin's method, and our own script averages over energy, so counts and shares are approximate.", "A shell's centre is the mean energy of the middle 80% of its filled states, over all its element's atoms, and its marks are the means around their 10% and 90% points. Its count includes its share of the bonds, so a formally empty shell has one too.", "What a shell has below the lowest energy that is counted, as in the 2s bands of N, O and F, is left out, so its count can be short.", "Energies are from the Fermi level, and states are counted down to −12 eV, or −17 for Ba 5p, In 5s and Sn 5s. A shell may have gaps between its marks, so its centre is a mean and needn't be a level. Weight in a distant band can pull a mark far out, and the centre too.", "Densities of states are of both spins, and are converged to about 5%, except beside narrow peaks and in dips. Those at the Fermi level are averaged over about 0.1 eV, so beside a steep edge they take in its tail.", "The rest of the states lies in shells that aren't named, such as most elements' outer s, or in no orbital, as between the atoms. Most metals' empty p shells aren't projected on, so their neighbours' counts and shares take in part of that weight.", "The empty d shell of Ba is projected on for the shares, and not for the counts.", "The d shell of Ba is wide enough to take in part of the neighbours' states, so its weight at the Fermi level can be too high.", "These states are calculated without spin–orbit coupling, which would split Ba 5p, In 5p and Sn 5p.", "The remaining notes are on the crystal's structure and ground state.", "r²SCAN can give a metal moments that are too large, or that the real one lacks, and can choose the wrong order."], "caution": "The crystal's structure or ground state is in some doubt; see the notes after the results.", "values": {"filled_shells": {"Ba 5p": {"electrons_per_atom": 5.9, "centre_eV": -10.29, "lower_mark_eV": -10.5, "upper_mark_eV": -9.5}, "In 5s": {"electrons_per_atom": 0.5, "centre_eV": -5.42, "lower_mark_eV": -12.3, "upper_mark_eV": -2.9}, "In 5p": {"electrons_per_atom": 0.7, "centre_eV": -3.11, "lower_mark_eV": -7.3, "upper_mark_eV": -1.2}, "Sn 5s": {"electrons_per_atom": 0.6, "centre_eV": -6.32, "lower_mark_eV": -8.1, "upper_mark_eV": -4.3}, "Sn 5p": {"electrons_per_atom": 0.9, "centre_eV": -3.57, "lower_mark_eV": -6.2, "upper_mark_eV": -1.6}, "O 2p": {"electrons_per_atom": 5.1, "centre_eV": -1.52, "lower_mark_eV": -4.4, "upper_mark_eV": -0.3}}, "states_at_the_fermi_level_per_eV_per_atom": 0.44, "mean_states_per_eV_per_atom_in_ranges_from_the_fermi_level": {"−1.5 to 0 eV": 1.24, "−0.3 to 0 eV": 0.88, "0 to 0.3 eV": 0.22, "0 to 1.5 eV": 0.044}, "shares_at_the_fermi_level_percent": {"O 2p": 96, "Ba 5d": 1, "the rest": 2}, "states_at_the_fermi_level_per_eV_per_atom_of_its_element": {"Ba 5d": 0.031, "In 5s": 0.0, "In 5p": 0.011, "Sn 5s": 0.0, "Sn 5p": 0.005, "O 2p": 0.7}}, "structure": {"cell": {"a": 5.895, "c": 7.253}, "sites": [["Ba", "1a", 0, 0, 0], ["Ba", "2d", "1/3", "2/3", 0.3375], ["In", "1b", 0, 0, 0.5], ["Sn", "2d", "1/3", "2/3", 0.8369], ["O", "3e", 0.5, 0, 0], ["O", "6i", 0.1705, 0.8295, 0.6725]], "relaxed_in": "r²SCAN", "starting_structure": "a calculated one from the Alexandria database"}, "ground_state": {"method": "r²SCAN", "program": "our DFT code", "energy_above_hull_meV_per_atom": 42, "magnetic_order": "ferromagnetic", "kind_of_order_is_decided_in_this_method": false}, "notes_on_the_results": {"notes": ["Within 1.5 eV of the Fermi level the density of states, per eV and atom and averaged over about 0.1 eV, is highest (1.47) at the lower end of that range. Within 1.5 eV of the Fermi level it is lowest (0.000) at +1.30 eV.", "The remaining notes are on the crystal's structure and ground state.", "The magnetic order is undecided, since a rougher run with opposed spins, which are slight within the atomic spheres, ended near or below parallel spins and wasn't followed up.", "The ground state's Fermi level lies about 0.2 eV below a gap of about 2.1 eV, with 1 hole between them for every 15 atoms. The crystal's carriers and moments are those of holes in its anions' p bands. A functional without exact exchange spreads such holes too far, and so can a hybrid on the same symmetric structure. A real crystal would probably trap them, on single anions or in bonds between two, and not be a magnetic metal."]}, "run_times": {"this_property": ["Our DFT code, r²SCAN single point with density of states, 2 runs (15 atoms, 245 k-points, 1,521-point k-mesh for the density of states, spin-polarised): 42 to 47 s each on 16 vCPUs (AMD EPYC).", "Of these, the runs added for the analysis of the shells (methods run: r²SCAN) used 11 vCPU-minutes.", "Of these, the runs added for the analysis of the Fermi level (methods run: r²SCAN) used 13 vCPU-minutes.", "A calculation may also rest on runs that weren't added for it."]}}